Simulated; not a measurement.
{"formula": "HgCrNpO6", "space_group": "C2/c", "property": "refractive index and optical absorption", "method": {"name": "r²SCAN by independent particles, moved to HSE06's gap, without excitons, local fields, phonons or spin–orbit coupling", "program": "dft", "known_error": "We have no test on magnets, and in our tests on 54 other crystals with direct gaps over 1.2 eV, it missed the refractive index measured below the gap by 3% on average."}, "notes": ["Spin–orbit coupling, which is left out, splits a partly filled f shell, and may change the gap and this spectrum markedly.", "HSE06 can hold up moments and open a false gap in a compound that is really a metal, as many with one d electron or a mixed valence are.", "The onsets share the error of HSE06's gap. We have no test on such magnets, and in our tests on four magnetic dioxides of actinides HSE06 missed the measured gap by 0.3 eV on average.", "Coordinates of k are in the reciprocal axes of the conventional cell.", "The remaining notes are on the crystal's structure and ground state.", "A partly filled 5f shell has several states in r²SCAN, and a calculation can end in one that is up to 0.1 eV per atom above the lowest, with another gap and another ranking of the magnetic orders. An order of the 5f electrons can distort a crystal far more here than it really does: in our tests it strained a cubic one by 3.5%.", "The ground state's moments on neptunium are the spins alone, without the orbital moments that spin–orbit coupling brings. The real moments on neptunium, and their order, may be quite different, or they may vanish.", "r²SCAN puts the filled 5f levels of neptunium too high and the empty ones too low, so the real gap may be much wider than r²SCAN's, as it was by 1.5 to 2 eV in our tests of three dioxides.", "r²SCAN can choose the wrong magnetic order, or give one to a crystal that really has none."], "caution": "Some of these results are doubtful; see the notes after them.", "values": {"refractive_index_at_long_wavelengths": 2.35, "electronic_permittivity": 5.5, "refractive_index_at_589_nm": 2.69, "refractive_index_at_589_nm_by_polarisation": {"at 33° from c": 2.3, "along b": 2.84, "at 32° from a": 2.89}, "birefringence_at_long_wavelengths": 0.405, "birefringence_at_589_nm": 0.592, "abbe_number": null, "onset_of_direct_absorption_at_1_per_μm_eV": 2.1, "onset_above_band_gap_eV": 0.29, "onset_of_direct_absorption_at_10_per_μm_eV": 2.45, "direct_absorption_at_589_nm_per_μm": 1.1, "efficiency_of_an_ideal_solar_cell_0.5_μm_thick_by_direct_absorption_percent": 16.8}, "structure": {"cell": {"a": 5.548, "b": 8.896, "c": 9.999, "beta": 91.24}, "sites": [["Hg", "4a", 0, 0, 0], ["Cr", "4e", 0, 0.2842, 0.25], ["Np", "4e", 0, 0.6272, 0.25], ["O", "8f", 0.1203, 0.4533, 0.1468], ["O", "8f", 0.1454, 0.1499, 0.1381], ["O", "8f", 0.1888, 0.2219, 0.6507]], "relaxed_in": "r²SCAN", "starting_structure": "a calculated one from the Alexandria database"}, "ground_state": {"method": "r²SCAN", "program": "dft", "energy_above_hull_meV_per_atom": 76, "magnetic_order": "ferromagnetic", "kind_of_order_is_decided_in_this_method": false}, "notes_on_the_results": {"notes": ["Every transition is moved up by 1.70 eV, which makes the least direct gap 2.10 eV, as in HSE06. The band gap in HSE06 is 1.81 eV, and without phonons nothing is absorbed between the two.", "The transition across r²SCAN's least direct gap, at the zone-boundary point k = (0, 1, 0), is weak: its Kane energy 2|p|²/m is 0.06 eV, as a mean over polarisations. No transition at that point up to 3.0 eV higher has a mean Kane energy of 1 eV.", "Some polarisation reaches 1 per μm at 2.10 eV, and at 2.22 eV all of them do, a spread of 0.13 eV. The first polarisation lies at 40° from a and the last along b, 90° apart.", "Up to 9 eV, the mean ε₂, smoothed by 0.1 eV, has peaks of 1.9 at 2.5 eV, 2.9 at 4.1 eV and 5.8 at 7.4 eV.", "Light of 589 nm lies above the direct gap, so the index there is the real part of a complex one, which we haven't tested and which can change fast with the wavelength. The mean index doesn't rise from 656 nm to 486, where it is 2.52 and 2.42, so it has no Abbe number.", "Sunlight (AM1.5G) offers 19.3 mA/cm² above the band gap of 1.81 eV, of which a film 500 nm thick on a mirror, with no reflection at its front, absorbs 12.2 by direct transitions. With only the radiative loss of a perfect absorber with that gap, a film's efficiency would be 16.8%. That is as uncertain as the absorption near the edge.", "The shift exceeds the gap that it corrects, so the strength of the absorption near the edge is uncertain. Where that absorption is strong, the index is uncertain too, even at long wavelengths. In a magnet one shift for all transitions is crude, and those within an ion's own shell, which colour many such crystals, are missing. With Np, spin–orbit coupling could lower the edge by anything from almost nothing to about 1.2 eV, and no value from this spectrum is corrected for that. If p, d or f levels of Hg and Np form a band edge, spin–orbit coupling mixes them, which can brighten a weak or forbidden transition, though not one that parity forbids, and can shrink the spread between polarisations. r²SCAN misplaces the f levels of Np, so the transitions from or to them are unreliable.", "The remaining notes are on the crystal's structure and ground state.", "The crystal's relaxation began in space group P-31c with 18 atoms in the primitive cell, and didn't keep that symmetry.", "The magnetic order is undecided, since the lowest states are too close to rank with confidence.", "The gap depends on the order: in r²SCAN and on the same k-points, another state, with opposed spins and no net moment, has a gap that is 0.23 eV wider."]}, "run_times": {"this_property": ["HSE06 single point with band energies, 2 runs (18 atoms, 32 k-points, bands at 3 k-points, spin-polarised): 5.4 to 6.8 min each on 16 vCPUs (Intel Xeon).", "PBEsol+U single point, 8 runs (18 atoms, 12 k-points, spin-polarised): 24 to 68 s each on 4 vCPUs (Intel Xeon), summing to 6.0 min.", "PBEsol+U search for the lowest filling of the orbitals (18 atoms, 12 k-points, spin-polarised, light settings): 83 s on 4 vCPUs (Intel Xeon).", "r²SCAN single point with independent-particle optics, 2 runs (18 atoms, 180 k-points, spin-polarised): 87 s (1 k-point for the optics, 56 empty bands) and 14 min (88 empty bands, k·p interpolation between the k-points) on 16 vCPUs (Intel Xeon).", "Together these used 7.9 vCPU-hours."]}}